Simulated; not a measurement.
{"formula": "TiTaO4", "space_group": "Cmm2", "property": "band gap", "method": {"name": "HSE06, without phonons or spin–orbit coupling, but for the values that name the coupling", "program": "dft", "known_error": "In our tests on seven magnetic oxides of Ti or V, HSE06's gap was 0.9 to 2.2 eV wider than the measured one."}, "notes": ["Whether the gap is direct is judged in the zone of the magnetic cell, which is twice as large as the crystal's primitive cell and folds its bands.", "HSE06 can hold up moments and open a false gap in a compound that is really a metal, as many with one d electron or a mixed valence are.", "That is with the moments along c, and is only an estimate, since a magnet's band edges may be other states in the two methods.", "The remaining notes are on the crystal's structure and ground state.", "r²SCAN+U can choose the wrong magnetic order, or give one to a crystal that really has none.", "A U can give moments to a compound with one d electron that really has none, as it does the metal SrVO₃, and VO₂, whose ions really pair."], "caution": "The crystal's structure or ground state is in some doubt; see the notes after the results.", "structure": {"cell": {"a": 6.649, "b": 6.706, "c": 9.225}, "sites": [["Ti", "2a", 0, 0, 0], ["Ti", "2a", 0, 0, 0.3238], ["Ti", "2b", 0, 0.5, 0.4941], ["Ta", "2a", 0, 0, 0.6552], ["Ta", "2b", 0, 0.5, 0.1708], ["Ta", "2b", 0, 0.5, 0.8311], ["O", "4d", 0.1999, 0, 0.8224], ["O", "4d", 0.2003, 0, 0.5033], ["O", "4d", 0.2051, 0, 0.1549], ["O", "4e", 0, 0.2991, 0.3221], ["O", "4e", 0, 0.2977, 0.6703], ["O", "4e", 0, 0.3103, 0.9923]], "relaxed_in": "r²SCAN+U (U = 1.4 eV on Ti)", "starting_structure": "a guess, made by putting other elements into another crystal's structure, and relaxing or resizing it with learned potentials"}, "values": {"band_gap_eV": 1.77, "gap_type": "indirect, but nearly direct", "least_direct_gap_eV": 1.79, "band_gap_with_spin_orbit_eV": 1.75, "sizes_of_the_largest_moments_within_atomic_spheres_μB": {"Ti": 0.69}}, "ground_state": {"method": "r²SCAN+U", "program": "dft", "energy_above_hull_meV_per_atom": 9, "band_gap_eV": 0.95, "band_gap_with_spin_orbit_eV": 0.92, "magnetic_order": "antiferromagnetic", "kind_of_order_is_decided_in_this_method": false}, "notes_on_the_results": {"notes": ["The gap with spin–orbit coupling is HSE06's, less the 0.02 eV that the coupling takes from the gap in r²SCAN+U on this structure.", "The remaining notes are on the crystal's structure and ground state.", "The crystal lies 9 meV per atom above another structure of this formula, one from the Materials Project in space group I4_1md.", "The magnetic order is undecided, since the lowest states are too close to rank with confidence.", "The gap depends on the order: in r²SCAN+U and on the same k-points, another state, with a net moment of 1.0 μB per formula unit, has a gap that is 0.29 eV narrower."]}, "run_times": {"this_property": ["HSE06 single point with band energies (36 atoms, 20 k-points, bands at 8 k-points, spin-polarised): 4.8 min on 16 vCPUs (AMD EPYC)."]}}